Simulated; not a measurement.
{"formula": "FeNbF6", "space_group": "P-1", "property": "electric field gradients and quadrupole couplings", "method": {"name": "r²SCAN+U (U = 2.5 eV on Fe)", "program": "dft", "known_error": "In our tests on 74 crystals, none a known magnet or with a U, 83 quadrupole couplings lay typically 10% from the measured ones, but small ones can be far off, and in four salts with nearly degenerate d orbitals Fe's Mössbauer splittings were mostly 1.6 to 3 times too large."}, "notes": ["The gradients are for atoms at rest. Vzz is the tensor's principal value of largest size. A coupling is the size of eQVzz/h, for the isotope's tabulated quadrupole moment Q (Stone, IAEA, INDC(NDS)-0833, 2021). A site's number counts its element's sites in the structure's order.", "The gradients are those of the magnetic state, whose order, uneven filling of the orbitals or slight distortion can give a site a gradient or an asymmetry that the structure's symmetry forbids. Where it makes a site's atoms differ, the largest is given. An NQR line leaves out the hyperfine field of that order, which would split it.", "The remaining notes are on the crystal's structure and ground state.", "A non-collinear magnetic order, of which none was calculated, may be lower.", "r²SCAN+U can choose the wrong magnetic order, or give one to a crystal that really has none.", "With a U, an order of the d orbitals can distort a crystal far more than it really does."], "caution": "The crystal's structure or ground state is in some doubt; see the notes after the results.", "structure": {"cell": {"a": 5.168, "b": 5.205, "c": 5.568, "alpha": 63.75, "beta": 65, "gamma": 62}, "sites": [["Fe", "1a", 0, 0, 0], ["Nb", "1h", 0.5, 0.5, 0.5], ["F", "2i", 0.1435, 0.3745, 0.7379], ["F", "2i", 0.2533, 0.8702, 0.2515], ["F", "2i", 0.3665, 0.7384, 0.7497]], "relaxed_in": "r²SCAN+U (U = 2.5 eV on Fe)", "starting_structure": "a calculated one from the Materials Project"}, "values": {"sites": {"Fe": {"Vzz_1e21_V_per_m2": 17.8, "asymmetry": 0.03}, "Nb": {"Vzz_1e21_V_per_m2": 12.0, "asymmetry": 0.54, "Vzz_axis": "at 42° to its shortest bond (to F)", "isotope": "93Nb", "quadrupole_coupling_size_MHz": 93.0, "highest_NQR_line_MHz": 15.1}, "F1": {"Vzz_1e21_V_per_m2": 7.31, "asymmetry": 0.21}, "F2": {"Vzz_1e21_V_per_m2": 8.47, "asymmetry": 0.25}, "F3": {"Vzz_1e21_V_per_m2": 7.22, "asymmetry": 0.25}}}, "ground_state": {"method": "r²SCAN+U", "program": "dft", "energy_above_hull_meV_per_atom": 2, "magnetic_order": "ferrimagnetic"}, "notes_on_the_results": {"notes": ["By Löwdin's projections, Nb's d orbitals hold 2.85 electrons, and dxy + dx²−y² − (dxz + dyz)/2 − dz² is +0.65, with z along the axis of Vzz. These counts move charge from anions to cations, so they compare only between sites with like neighbours, and to about 0.03 electron. A positive imbalance makes Vzz more positive, but uneven p orbitals, which aren't counted, often outweigh it.", "The remaining notes are on the crystal's structure and ground state.", "The crystal's relaxation began in space group R-3 with 8 atoms in the primitive cell, and didn't keep that symmetry.", "The electrons with a U may settle in several states, and this is the lowest that a search found in this cell.", "The crystal has moments on Nb, which has no U, and in our tests on such compounds the gap in r²SCAN+U was typically a third of HSE06's."]}, "run_times": {"this_property": ["r²SCAN+U single point with electric field gradients (8 atoms, 392 k-points, spin-polarised): 26 s on 16 vCPUs (AMD EPYC).", "r²SCAN+U single point (8 atoms, 392 k-points, spin-polarised): 29 s on 16 vCPUs (AMD EPYC).", "Together these used 15 vCPU-minutes."]}}